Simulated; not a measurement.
{"material": "amorphous Si₇₁La₂₉ oxynitride with 28% N", "family": "silicate, aluminate and oxynitride glasses", "design": {"Al": 0, "Mg": 0, "Sr": 0, "La": 29, "Y": 0, "Sc": 0, "Ta": 0, "Ti": 0, "nitrogen": 28}, "nominal_atomic_percent": {"Si": 27.02, "La": 11.04, "O": 44.59, "N": 17.34}, "method": "A learned potential (a NEP fitted to r²SCAN) cooled 16 melts of about 402 atoms from 3994 K at 7 K/ps in LAMMPS. Anions were kept from pairing in the melts, and any percentage of N in the name is of the anions. The densities and neighbours are the potential's, at 300 K, over the 16 that stayed amorphous. The mean coordination counts the anions around a cation, which lie within 3.2 Å of La and 2.1 Å of Si, or 0.1 Å more for nitrogen. The neighbours are counted in the same way. The rest are means over small cells, which the potential quenched faster. r²SCAN in the DFT code relaxed the atoms without spin, in a cell whose volume the potential had set, and HSE06 was run on the result. A gap lies between a cell's highest filled and lowest empty levels at Γ, so tail and defect states count. The formation energy is from the elements' crystals and O₂ and N₂ molecules, with no correction. The quench is many orders of magnitude faster than any real melt's, and the glass has no hydrogen or pores, so a deposited film may be denser or lighter. This composition may crystallise, unmix or lose nitrogen when it is really melted.", "check_against_measurements": {"summary": "This method's density was compared with 56 measurements on bulk silicate, aluminate and oxynitride glasses, of which 23 were new after the potential's last refit. It was 4% low on average and 11% low at worst, in the only glass with Ta, and a change between two glasses was off by 3.7% (root mean square). Only one glass had Ti, and every one with nitrogen also had Mg, Sr, Sc, Y or La. The number density is the same quantity over the known mean mass, so it has the same errors. No deposited film was compared, and nor was any gap, formation energy or coordination number.", "properties": {"density": {"bar": "met", "least_change_taken_as_resolved": "8%"}, "number density": {"bar": "met", "least_change_taken_as_resolved": "8%"}}}, "density_g_per_cm3": {"mean": 3.895, "standard_error": 0.012}, "atoms_per_nm3": {"mean": 72.216, "standard_error": 0.194}, "mean_coordination": {"mean": 4.901, "standard_error": 0.011}, "formation_energy_ev_per_atom": {"mean": -2.592, "standard_error": 0.016}, "r2scan_gap_ev": {"mean": 3.493, "standard_error": 0.11}, "hse06_gap_ev": {"mean": 4.599, "standard_error": 0.119}, "each_glass_density_g_per_cm3": [3.864, 3.914, 3.893, 3.854, 3.875, 3.947, 3.861, 3.933, 3.82, 3.874, 3.969, 3.862, 3.855, 3.929, 3.984, 3.888], "neighbours": {"La": {"O": {"number": 5.516, "distance_angstrom": 2.585}, "N": {"number": 1.587, "distance_angstrom": 2.709}}, "Si": {"O": {"number": 2.451, "distance_angstrom": 1.649}, "N": {"number": 1.552, "distance_angstrom": 1.721}}}, "small_cells": {"asked": 6, "relaxed": 6, "with_hse06": 6, "whose_relaxation_ended_early": 0, "with_crystalline_order": 0}, "run_times": ["a learned potential's quench at 7 K/ps in LAMMPS, 4 melts to a run, 4 runs (399 to 402 atoms): 2,956 to 4,555 s each on 4 vCPUs (AMD EPYC, Intel Xeon).", "a learned potential's quench of 6 small cells in LAMMPS (79 atoms): 236 s on 4 vCPUs (AMD EPYC).", "r²SCAN relaxation, 6 runs (79 to 84 atoms): 36 to 100 s each on 16 vCPUs (AMD EPYC, Intel Xeon).", "r²SCAN single point, 6 runs (79 to 84 atoms): 7 to 16 s each on 16 vCPUs (AMD EPYC).", "HSE06 single point, 6 runs (79 to 84 atoms): 17 to 37 s each on 16 vCPUs (AMD EPYC, Intel Xeon)."]}